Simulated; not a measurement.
{"formula": "C5H3AgBrNO3S", "space_group": "C2/c", "property": "effective masses", "method": {"name": "r²SCAN+rVV10 without spin–orbit coupling or phonons, as the bare bands' conductivity masses, averaged over each edge's carriers at 300 K", "program": "The DFT code and BoltzTraP2 26.3.1", "known_error": "We have no test on bands as narrow as its holes', whose masses depend strongly on the functional, and whose real carriers often hop as small polarons, while in our tests the electrons' masses of 12 semiconductors were 8% off HSE06's."}, "notes": ["A carrier's mass is the harmonic mean over directions.", "The distance to the next band is the least at one k-point, among the states within 0.1 eV of the edge.", "A density-of-states mass gives the effective density of states at 300 K, and can lie under the conductivity mass where a band isn't parabolic.", "Values are capped at 50 mₑ. A heavier mass is only rough, and the interpolation's noise can make it far too light.", "Coordinates of k are in the reciprocal axes of the conventional cell.", "The remaining notes are on the crystal's structure and ground state.", "r²SCAN+rVV10 puts Cu's and Ag's filled d levels too high, so such a compound's gap is typically 0.6 to 1.1 eV too narrow, and can close."], "values": {"electron_mass_mₑ": 2.7, "electron_masses_by_direction_mₑ": {"along b": 2.5, "at 5° from the normal to the bc plane": 2.6, "at 5° from c": 3.1}, "electron_density_of_states_mass_mₑ": 2.4, "effective_density_of_conduction_states_at_300_K_per_cm3": 9.2e+19, "conduction_bottom_at": "Γ", "distance_to_the_next_conduction_band_eV": 0.0, "hole_mass_mₑ": 14, "hole_masses_by_direction_mₑ": {"along b": 5.8, "at 11° from [10−1]": 41, "at 20° from the normal to the ab plane": "over 50"}, "hole_density_of_states_mass_mₑ": 12, "effective_density_of_valence_states_at_300_K_per_cm3": 1e+21, "valence_top_at": "near k = (0.83, 0.47, 0.17)", "distance_to_the_next_valence_band_eV": 0.0}, "structure": {"cell": {"a": 19.38, "b": 5.032, "c": 15.946, "beta": 110.29}, "sites": [["Ag", "8f", 0.1751, 0.2154, 0.4913], ["C", "8f", 0.0633, 0.3414, 0.1468], ["C", "8f", 0.0895, 0.4431, 0.0828], ["C", "8f", 0.0895, 0.4383, 0.2334], ["C", "8f", 0.1424, 0.3635, 0.7528], ["C", "8f", 0.1665, 0.2681, 0.6859], ["O", "8f", 0.1316, 0.3455, 0.9095], ["O", "8f", 0.1827, 0.0426, 0.3604], ["O", "8f", 0.2451, 0.1354, 0.1008], ["N", "8f", 0.1398, 0.3633, 0.6026], ["H", "8f", 0.0708, 0.3686, 0.0149], ["H", "8f", 0.0708, 0.361, 0.285], ["H", "8f", 0.2073, 0.1119, 0.6979], ["S", "8f", 0.1814, 0.2497, 0.8651], ["Br", "8f", 0.0085, 0.068, 0.3831]], "relaxed_in": "r²SCAN+rVV10", "starting_structure": "a measured one from the Crystallography Open Database"}, "ground_state": {"method": "r²SCAN+rVV10", "program": "dft", "energy_above_hull_meV_per_atom": 323, "magnetic_order": "none"}, "notes_on_the_results": {"notes": ["Holes, whose edge lies at a point near k = (0.83, 0.47, 0.17): 5.83 mₑ along b, 40.8 at 11° from [10−1] and 53 at 20° from the normal to the ab plane, with a harmonic mean of 14.0. Their density-of-states mass, with all bands and valleys, is 11.8 mₑ. At the edge's own wavevector, the next band lies 0.01 eV lower. Among the states within 0.1 eV of the edge, that vertical distance falls to zero."]}, "run_times": {"this_property": ["r²SCAN+rVV10 single point with band energies, 6 runs (60 atoms, 25 k-points): from 12 s (bands at 1 k-point) to 3.0 min (bands at 320 k-points) on 16 vCPUs (AMD EPYC), summing to 7.6 min.", "BoltzTraP2, band interpolation and Boltzmann transport (60 atoms, 8 bands, 258 irreducible k-points): 4 s on 4 vCPUs (AMD EPYC).", "Together these used 2.0 vCPU-hours."]}}